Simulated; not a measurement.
{"formula": "Ga3Te3I", "space_group": "Pnma", "property": "band gap under pressure", "method": {"name": "r²SCAN+rVV10, from cells of slightly less and more volume with the shape and atoms relaxed, at 0 K", "program": "dft", "known_error": "In our tests of r²SCAN on nine mostly stiff crystals without moments, the gap's dE/d ln V was on average 1.0 eV from the measured one and its dE/dP 7 meV per GPa, though a soft crystal's error per GPa can be many times that."}, "notes": ["Its molecules, chains or layers are only weakly bound to one another, so the modulus, and any slope per GPa, is rough.", "The slopes leave out spin–orbit coupling, which can change them.", "The remaining notes are on the crystal's structure and ground state.", "The gap in r²SCAN+rVV10 is typically 20 to 30% too narrow, by our tests."], "caution": "Some of these results are doubtful; see the notes after them.", "values": {"gap_slope_with_pressure_meV_per_GPa": -15.5, "gap_slope_with_log_volume_eV": 0.26, "least_direct_gap_slope_with_log_volume_eV": 0.16, "hydrostatic_bulk_modulus_GPa": 17.1}, "structure": {"cell": {"a": 11.205, "b": 4.1, "c": 19.59}, "sites": [["Ga", "4c", 0.0584, 0.25, 0.0996], ["Ga", "4c", 0.1605, 0.25, 0.6325], ["Ga", "4c", 0.1729, 0.25, 0.9939], ["Te", "4c", 0.0838, 0.25, 0.8686], ["Te", "4c", 0.1722, 0.25, 0.4983], ["Te", "4c", 0.2325, 0.25, 0.1926], ["I", "4c", 0.4433, 0.25, 0.8295]], "relaxed_in": "r²SCAN+rVV10", "starting_structure": "a measured one from the Crystallography Open Database"}, "ground_state": {"method": "r²SCAN+rVV10", "program": "dft", "energy_above_hull_meV_per_atom": 0, "band_gap_eV": 1.56, "band_gap_with_spin_orbit_eV": 1.47, "magnetic_order": "none"}, "notes_on_the_results": {"notes": ["With 2% less and more volume (steps of 0.02 in ln V), and the shape and atoms relaxed, the pressure changes by +0.38 and −0.31 GPa, which is a bulk modulus of 17.1 GPa. Each 1% of volume changes a by 0.34%, b by 0.13% and c by 0.53%.", "The r²SCAN+rVV10 gap changes by −5 meV when squeezed and by +6 meV when stretched, so dE/d ln V is 0.26 eV and dE/dP is −15.5 meV per GPa.", "The least direct gap changes by −3 meV when squeezed and by +3 meV when stretched, so its dE/d ln V is 0.16 eV and its dE/dP is −9.5 meV per GPa.", "A slope of under 1 eV in the volume is within the method's error, so even its sign is unsure."]}, "run_times": {"this_property": ["r²SCAN+rVV10 relaxation in a fixed cell, 6 runs (28 atoms, 40 k-points): from 32 s (1 step) to 97 s (5 steps) on 16 vCPUs (Intel Xeon), summing to 6.5 min.", "r²SCAN+rVV10 single point with band energies, 3 runs (28 atoms, 10 k-points, bands at 26 k-points): 20 to 29 s each on 16 vCPUs (Intel Xeon), summing to 69 s.", "Together these used 2.0 vCPU-hours."]}}